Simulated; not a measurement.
{"formula": "Rb5LiSb2", "space_group": "P6_3/mmc", "property": "Bader charges", "method": {"name": "r²SCAN+rVV10, with Bader's analysis of the density", "program": "our DFT code", "known_error": "In our tests on over 100 crystals, our DFT code's and VASP's mean charges of an element differed by 0.01 e in the median, and by about 0.3 e at most, in perchlorates, where our DFT code's match a calculation with all the electrons."}, "notes": ["A Bader charge is not an oxidation state: in a salt it's usually smaller, and in an alloy it also counts how the atoms share the space.", "Our own script averages the atoms' charges, and gives any maximum of the density on a bond between two like atoms of a non-metal or metalloid to those atoms.", "The values leave out spin–orbit coupling.", "The remaining notes are on the crystal's structure and ground state.", "Without spin–orbit coupling, a narrow gap in r²SCAN+rVV10 of a compound of Sb, Te, Hg or Tl can be too wide as well as too narrow."], "values": {"mean_charges_e": {"Rb": 0.69, "Li": 0.84, "Sb": -2.15}, "mean_basin_volumes_Å3": {"Rb": 36.0, "Li": 5.0, "Sb": 82.7}}, "structure": {"cell": {"a": 6.289, "c": 20.886}, "sites": [["Rb", "2c", "1/3", "2/3", 0.25], ["Rb", "4e", 0, 0, 0.1357], ["Rb", "4f", "1/3", "2/3", 0.052], ["Li", "2d", "1/3", "2/3", 0.75], ["Sb", "4f", "1/3", "2/3", 0.6248]], "relaxed_in": "r²SCAN+rVV10", "starting_structure": "a calculated one from the Alexandria database"}, "ground_state": {"method": "r²SCAN+rVV10", "program": "our DFT code", "energy_above_hull_meV_per_atom": 18, "magnetic_order": "none"}, "notes_on_the_results": {"notes": ["The basins leave out 2% of the cell, where the density is under 0.001 electrons per bohr³."]}, "run_times": {"this_property": ["Our DFT code, r²SCAN+rVV10 single point with Bader charges (16 atoms, 72 k-points): 71 s on 4 vCPUs (Intel Xeon)."]}}